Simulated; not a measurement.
{"formula": "Rb2OsBr2Cl4", "space_group": "Fmmm", "property": "magnetic ordering temperature, exchange couplings and magnons", "method": {"name": "r²SCAN+rVV10 fit to collinear orders' energies, with a classical Monte Carlo", "program": "The DFT code and UppASD 6.0.2", "known_error": "On insulators in our tests, it came within a quarter of the measured ordering temperature for 8 of 17, and was mostly too high."}, "notes": ["The couplings are from the energies of collinear orders, with the relaxed crystal held. 11 runs were made, in cells of up to 36 atoms. The k-meshes have 18 to 36 points.", "The magnons are from linear spin-wave theory without anisotropy.", "The Curie–Weiss temperature is much rougher than an ordering temperature, and can have the wrong sign where couplings compete.", "A coupling's neighbours are the number of such pairs that an atom of its first site has, on average.", "With the same couplings, quantum spins S would have mean-field and Curie–Weiss temperatures (S + 1)/S times as large as these classical ones.", "The values leave out spin–orbit coupling.", "The remaining notes are on the crystal's structure and ground state.", "Without a U, the gap in r²SCAN+rVV10 of a compound with moments on an open d shell can be several times too narrow.", "The magnetic orders were compared without spin–orbit coupling, which is strong on Os, and can change which is lowest.", "r²SCAN+rVV10 can choose the wrong magnetic order, or give one to a crystal that really has none."], "caution": "Some of these results are doubtful; see the notes after them.", "structure": {"cell": {"a": 9.634, "b": 10.153, "c": 10.307}, "sites": [["Rb", "8f", 0.25, 0.25, 0.25], ["Os", "4a", 0, 0, 0], ["Br", "8h", 0, 0.2466, 0], ["Cl", "8g", 0.2396, 0, 0], ["Cl", "8i", 0, 0, 0.2293]], "relaxed_in": "r²SCAN+rVV10", "starting_structure": "a calculated one from the Alexandria database"}, "values": {"neel_temperature_K": 63, "mean_field_temperature_K": 84, "curie_weiss_temperature_K": -84, "model_keeps_the_order": true, "magnon_bandwidth_meV": 22, "fastest_magnon_speed_km_per_s": 16, "slowest_magnon_speed_km_per_s": 9.8, "mean_spins_with_what_they_induce_μB": {"Os": 2.0}, "chief_couplings": [{"pair": "Os–Os", "distance_Å": 7.0, "neighbours": 4, "spins": "opposed", "J_meV": -3.61}, {"pair": "Os–Os", "distance_Å": 7.05, "neighbours": 4, "spins": "opposed", "J_meV": -1.81}]}, "ground_state": {"method": "r²SCAN+rVV10", "program": "dft", "energy_above_hull_meV_per_atom": 3, "magnetic_order": "antiferromagnetic"}, "notes_on_the_results": {"notes": ["They are fitted to E = −Σ J e·e over pairs of unit vectors, so a positive J favours parallel spins. There are 3 couplings, out to 7.2 Å, which take in those of longer bonds. Of the couplings, 1 is too small to tell from none, and taken as none. The fit misses the energies by 0.65 meV per spin, where those energies span 22 meV per spin. So large a misfit could hide weak couplings that matter, so the results are rough.", "All of one atom's couplings add up to: Os +21.7 meV. In such a sum each counts as positive where it favours this order. In the model, parallel spins lie 22 meV per spin above this order, with the structure held.", "In the model this order is stable against every small turn, so no spiral, canting or other order lies lower.", "The remaining notes are on the crystal's structure and ground state.", "The crystal's relaxation began in space group I4/mmm with 9 atoms in the primitive cell, and didn't keep that symmetry.", "By the formula's charges, its Os has four 5d electrons, and in an octahedron spin–orbit coupling usually leaves such an ion with no moment (J = 0). So the real crystal may well have no moments on Os, and no order of them. In our tests K₂OsBr₆ and Ba₂YIrO₆ kept their moments even with the coupling, though both are really non-magnetic (Warzanowski et al., doi:10.1103/PhysRevB.108.125120, 2023; and Hammerath et al., arXiv:1707.06027, 2017)."]}, "run_times": {"this_property": ["r²SCAN+rVV10 single point, 11 runs (spin-polarised): from 9 s (18 atoms, 36 k-points) to 60 s (36 atoms, 24 k-points) on 16 vCPUs (Intel Xeon), summing to 4.1 min.", "UppASD, classical Heisenberg Monte Carlo temperature scan with the model's ground state and spin waves (2 spins and 8 couplings per cell, supercells of some thousands of spins): 21 s on 16 vCPUs (AMD EPYC).", "Together these used 71 vCPU-minutes."]}}